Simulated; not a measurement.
{"formula": "TaSeS", "space_group": "R3m", "property": "plasma frequency and Fermi velocity", "method": {"name": "r²SCAN+rVV10", "program": "The DFT code and BoltzTraP2 26.3.1", "known_error": "In our tests on 28 metals, its plasma frequencies missed the measured ones by 13% in the median and were mostly too high, most of all in the magnets Fe and FeSn, at 1.7 and 2.6 times the measured."}, "notes": ["BoltzTraP2 interpolated the bands from 968 irreducible k-points. The sums over the Fermi surface are at 300 K, without spin–orbit coupling. The plasma frequency is Drude's, unscreened. All electrons are taken to have one mean free path λ, which isn't calculated. Correlations that make electrons heavier are left out.", "These are the figures of the magnetic order that is given, and can change much with that order.", "The remaining notes are on the crystal's structure and ground state.", "The magnetic orders were compared without spin–orbit coupling, which is strong on Ta, and can change which is lowest."], "caution": "The crystal's structure or ground state is in some doubt; see the notes after the results.", "structure": {"cell": {"a": 3.39, "c": 19.016}, "sites": [["Ta", "3a", 0, 0, 0], ["Se", "3a", 0, 0, 0.2435], ["S", "3a", 0, 0, 0.4126]], "relaxed_in": "r²SCAN+rVV10", "starting_structure": "a calculated one from the Open Quantum Materials Database"}, "values": {"plasma_frequency_eV": 2.24, "rms_fermi_velocity_1e5_m_per_s": 2.76, "resistivity_times_mean_free_path_1e-16_ohm_m2": 29.5, "lowest_plasma_frequency_eV": 0.48, "highest_plasma_frequency_eV": 2.72, "resistivity_times_mean_free_path_along_best_axis_1e-16_ohm_m2": 20.0, "resistivity_times_mean_free_path_along_worst_axis_1e-16_ohm_m2": 544, "spin_polarisation_of_current_percent": 8}, "ground_state": {"method": "r²SCAN+rVV10", "program": "dft", "energy_above_hull_meV_per_atom": 7, "magnetic_order": "ferromagnetic", "kind_of_order_is_decided_in_this_method": false}, "notes_on_the_results": {"notes": ["The plasma frequency is 2.72 eV in the ab plane and 0.48 along c, with a root mean square of 2.24.", "The resistivity times λ is 20.0 × 10⁻¹⁶ Ω m² in the ab plane and 544 along c, with a harmonic mean of 29.5.", "The mean plasma frequency is 1.64 eV for the majority spin and 1.52 eV for the minority spin, which add in squares. In these sums the two spins have 0.14 and 0.39 states per eV and atom, with root-mean-square velocities of 3.90 and 2.20 × 10⁵ m/s. With one relaxation time, the current's spin polarisation is 8%, in favour of the majority spin.", "The remaining notes are on the crystal's structure and ground state.", "Another structure of this formula, one from our own calculations in space group Pmma, lies 5 meV per atom below the crystal.", "The magnetic order is undecided, since the lowest states are too close to rank with confidence. DFT often gives a metal weak moments that the real one lacks, so this one's may not be real."]}, "run_times": {"this_property": ["r²SCAN+rVV10 single point with band energies, 5 runs (3 atoms, 4,000 k-points, spin-polarised): from 13 s (bands at 132 k-points) to 22 s (bands at 968 k-points) on 16 vCPUs (AMD EPYC), summing to 89 s.", "BoltzTraP2, band interpolation and Boltzmann transport, 3 runs (3 atoms, 2 bands): from 5 s (132 irreducible k-points) to 8 s (968 irreducible k-points) on 4 vCPUs (AMD EPYC), summing to 18 s.", "Together these used 25 vCPU-minutes."]}}